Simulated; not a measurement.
{"subject": "Segregation of H to the coincidence interface of Cu(111) with β-Si3N4(0001)", "series": ["Guests at the coincidence interface of Cu(111) with β-Si3N4(0001), in which the guest changes", "H at the interfaces of Cu (fcc), in which the other material or the faces that meet changes"], "method": "Plane-wave PAW r²SCAN, at a cutoff of 510 eV, with no spin–orbit coupling, zero-point energy or entropy. The periodic cell has 116 sites and one guest for every 0.50 nm² of the interface, 7.6 Å from its images. Its size is fixed, and its second interface, whose atoms are held, is 14.0 Å away across the Cu. The learned potential PET-MAD proposed forms at the interface from 58 starts. r²SCAN relaxed 6 of those forms, mostly the likeliest to be lowest. The perfect crystal, in a cell of 108 sites, was searched likewise. The starts had the guest both on sites and in holes, and an atom that it replaces goes to the perfect crystal. A guest beside a vacancy wasn't tried, and a large one may lie lower there. Nor was it tried on the sites of the Si3N4 or inside that, where it may lie lower. Relaxations ran to 0.015 eV/Å, looser than the program's default, on 6 k-points with a Gaussian smearing of 0.25 eV. Each energy is a single point on 42 k-points, at a smearing of 0.15 eV, with a search for lower electronic states, extrapolated to no smearing. In those the program solves a few k-points and interpolates to the rest, which isn't its default, and the search's trials take a coarser mesh. The other cells' meshes are about as dense. The other methods are such single points on r²SCAN's lowest structures, scaled to their own volume of Cu: PBEsol (480 eV, lengths × 0.9964) and RPBE (480 eV, lengths × 1.0269). Neighbours are an element's atoms up to 1.25 times as far as its nearest. A segregation energy is a form's energy less that of the guest's lowest form in the perfect crystal, so a negative one means that the interface binds it. Whether the guest would dissolve or precipitate isn't tested.", "known_errors": "In our tests on 6 cases at interfaces, twice the area moved the lowest segregation energy by 0.04 eV on average (8% of the mean size, and at most 0.11 eV), and the change in the work of separation by 0.07 eV on average (8% of the mean size, and at most 0.18 eV). Harder searches on other potentials found a form over 0.05 eV lower, in the bulk or at the interface, in none of 20 random cases, and on the faces in 4 of 20. None of those tests had a compound wire or SiO2. ", "lab_check": "Too few measurements could be compared to pass or fail our segregation energies at interfaces. Against the only one, a loosely measured enthalpy at Al's interface with Al₂O₃, r²SCAN bound the guest too weakly, by 57% of the measured size.", "clean_interface": {"method": "r²SCAN", "surface_cells_of_wire_and_partner": [9, 1], "angle_between_their_shortest_lattice_vectors_deg": 0.0, "wire_strain_percent": 0, "partner_principal_strains_percent": [-0.3, -0.3], "wire_thickness_A": 14.0, "partner_thickness_A": 11.8, "wire_atoms_in_a_full_layer": 9, "wire_atoms_added_at_the_interface": -3, "wires_outer_layers": [{"atoms": 6, "spacing_from_the_partners_first_layer_A": 1.36}], "pairs_across_the_interface": {"Cu-N": {"shortest_A": 2.0, "within_2.44_A": {"pairs_per_nm2": 12.0, "mean_A": 2.01}}, "Cu-Si": {"shortest_A": 2.43, "within_2.92_A": {"pairs_per_nm2": 12.0, "mean_A": 2.51}}}, "work_of_separation_J_m2": 2.74, "parted_face": "The faces keep the interface's own arrangement or number of atoms, so they aren't both perfect.", "work_of_adhesion_against_a_perfect_face_J_m2": 2.17, "work_of_parting_one_layer_within_the_wire_J_m2": 2.68, "found_by": "learned potentials' searches over translations and the number of the wire's atoms, with the lowest forms relaxed in r²SCAN. The orientation and termination were chosen, and the interface was kept sharp."}, "in_the_perfect_crystal": [{"form": "interstitial", "r²SCAN": {"nearest_site_of_the_clean_cell_A": 1.79, "guest_to_neighbours_A": {"Cu": [1.83, 1.83, 1.83, 1.83, 1.83, 1.83]}, "guest_Voronoi_volume_A3": 6.1, "largest_move_of_the_host_A": 0.04, "guest_Bader_charge_e": -0.28}}, {"form": "interstitial", "r²SCAN": {"nearest_site_of_the_clean_cell_A": 1.55, "guest_to_neighbours_A": {"Cu": [1.64, 1.64, 1.64, 1.64]}, "guest_Voronoi_volume_A3": 7.0, "largest_move_of_the_host_A": 0.09, "guest_Bader_charge_e": -0.3, "above_the_lowest_eV": 0.21}}], "at_the_interface": [{"form": "interstitial, 0.4 Å from the plane", "such_places_per_nm2": 6.02, "r²SCAN": {"nearest_site_of_the_clean_cell_A": 1.35, "guest_to_neighbours_A": {"Si": [1.54], "Cu": [1.7, 1.76]}, "guest_Voronoi_volume_A3": 9.6, "largest_move_of_the_host_A": 0.2, "guest_Bader_charge_e": -0.68, "segregation_energy_eV": -0.46}}, {"form": "interstitial, 1.9 Å from the plane", "such_places_per_nm2": 2.01, "r²SCAN": {"nearest_site_of_the_clean_cell_A": 1.64, "guest_to_neighbours_A": {"Cu": [1.68, 1.68, 1.68]}, "guest_Voronoi_volume_A3": 10.5, "largest_move_of_the_host_A": 0.07, "guest_Bader_charge_e": -0.27, "segregation_energy_eV": -0.44}}, {"form": "in place of Cu, 0.2 Å from the plane, towards the Si3N4", "such_places_per_nm2": 6.02, "r²SCAN": {"site_without_the_guest": {"neighbours": "1 N at a mean 2.01 Å, 7 Cu at a mean 2.57 Å and 3 Si at a mean 2.94 Å", "Voronoi_volume_A3": 12.8}, "guest_off_that_site_A": 1.04, "guest_to_neighbours_A": {"N": [1.02]}, "guest_Voronoi_volume_A3": 12.0, "largest_move_of_the_host_A": 0.13, "guest_Bader_charge_e": 0.38, "segregation_energy_eV": -0.33}}, {"form": "interstitial, 1.9 Å from the plane", "such_places_per_nm2": 6.02, "r²SCAN": {"nearest_site_of_the_clean_cell_A": 1.52, "guest_to_neighbours_A": {"Cu": [1.62, 1.67, 1.77]}, "guest_Voronoi_volume_A3": 9.6, "largest_move_of_the_host_A": 0.1, "guest_Bader_charge_e": -0.27, "segregation_energy_eV": -0.24}}, {"form": "interstitial, 1.9 Å from the plane", "such_places_per_nm2": 6.02, "r²SCAN": {"nearest_site_of_the_clean_cell_A": 1.63, "guest_to_neighbours_A": {"Cu": [1.7, 1.72, 1.75, 1.85, 2.09]}, "guest_Voronoi_volume_A3": 7.8, "largest_move_of_the_host_A": 0.07, "guest_Bader_charge_e": -0.29, "segregation_energy_eV": -0.19}}, {"form": "interstitial, 0.9 Å from the plane, towards the Si3N4", "such_places_per_nm2": 2.01, "r²SCAN": {"nearest_site_of_the_clean_cell_A": 1.14, "guest_to_neighbours_A": {"N": [1.05]}, "guest_Voronoi_volume_A3": 8.3, "largest_move_of_the_host_A": 0.1, "guest_Bader_charge_e": 0.35, "segregation_energy_eV": -0.01}}], "lowest_form": {"segregation_energy_eV": {"r²SCAN": -0.46, "RPBE": -0.54}, "agreement": "The methods agree on the sign. In r²SCAN and RPBE the interface binds the guest. They span 0.08 eV, or 15% of the largest."}, "cohesion": {"method": "The cell is parted between its two materials by 13 Å of vacuum, with a dipole correction, and relaxed. The change in the work of separation is the guest's energy on the faces less that in its lowest form at the interface (Rice and Wang's measure), so a positive one strengthens it and a negative one embrittles it. This is ideal brittle parting, with no plasticity, and it matters only as far as the guest gathers there. r²SCAN relaxed 8 of the potential's forms on the faces. The two materials stay joined at the cell's second interface.", "lab_check": "This sort missed its lab check, of the sign of a guest's effect on adhesion. With the guest in the lowest form that counted on either face, r²SCAN (in some cases r²SCAN+rVV10) had the right sign in 12 of 13 cases where it lowers a measured adhesion, and in 6 of 11 where it raises one (3 of 11 before we found values on oxides' faces unsound, and stopped counting them). With the guest kept on the wire's face those were 9 of 13 and 9 of 11. Most of the measurements are loose, and a bare face can be far more reactive than a real one.", "doubts": ["Some of these results are doubtful; see the notes after them."], "with_the_guest_on_the_face_of_the_wire": {"form": "added, 1.0 Å beyond the outermost plane of the face of Cu", "r²SCAN": {"guest_to_neighbours_A": {"Cu": [1.73, 1.73, 1.74]}, "largest_move_of_the_host_A": 0.05, "guest_Bader_charge_e": -0.35, "change_in_work_function_eV": 0.2, "segregation_energy_eV": -0.98}, "change_in_work_of_separation_eV_per_guest": {"r²SCAN": -0.52, "RPBE": -0.28}}, "with_the_guest_on_the_face_of_the_other_material": {"form": "added, 0.8 Å beyond the outermost plane of the face of Si3N4", "r²SCAN": {"guest_to_neighbours_A": {"N": [1.01]}, "largest_move_of_the_host_A": 1.37, "guest_Bader_charge_e": 0.41, "change_in_work_function_eV": -0.49}}, "notes_on_the_results": {"doubts": ["In r²SCAN, on the faces, the final single point has forces of up to 0.27 eV/Å, so the form may lie somewhat lower.", "The clean Cu parts more easily within itself, so this isn't where the joint would break, and its own atoms may also gain by staying on the other face.", "So its faces are metastable, and the value of a guest that disturbs them is unsure by up to about 0.7 eV.", "The bare Si3N4 is rough and soft. "]}}, "structure": {"about": "The lowest form at the interface, relaxed in r²SCAN, in Å, from the guest outwards. The interface is normal to z.", "cell": [[7.585, 0.0, 0.0], [-3.792, 6.569, 0.0], [0.0, 0.0, 25.863]], "atoms": "H 0.00 0.00 0.00; Si -0.85 0.37 1.24; Cu 0.21 -1.65 -0.37; Cu 1.62 0.61 -0.34; N -1.06 2.06 1.01; N 0.00 -0.17 2.63; N -2.38 -0.37 1.14; Cu 0.28 1.24 -2.40; Cu -1.02 -0.95 -2.35; N 1.39 -2.18 1.13; N 1.67 2.03 1.12; Cu 1.55 -0.92 -2.36; Cu -2.37 -1.80 -0.31; Si 1.38 -1.21 2.56; Cu 2.77 -1.75 -0.29; Si 0.33 3.13 1.09; Cu -3.40 0.59 -0.31; Cu -2.23 1.26 -2.39; N 2.76 -0.16 2.48; Cu 2.84 1.24 -2.36; Si 2.53 1.56 2.55; Cu 0.30 -3.14 -2.33; Si -2.69 2.68 1.09; Si -0.84 0.30 4.07; Si -3.24 -0.85 2.56; Cu 0.27 -0.22 -4.42; N -1.04 2.02 4.01; N -2.42 -0.40 4.04; Cu 4.04 -0.94 -2.33; N 1.36 -2.14 4.03; N 1.75 2.03 4.03; Cu 2.82 -3.14 -2.36; N -3.47 2.25 2.60; Cu -0.99 1.98 -4.40; Cu -2.27 -0.22 -4.40; Si 0.35 3.05 4.04; Cu 1.55 1.99 -4.40; Cu -0.99 -2.41 -4.40; Cu 1.54 -2.39 -4.40; Cu 2.80 -0.21 -4.44; Cu -4.64 2.71 -0.30; N -0.02 -0.20 5.51; Si -2.62 2.71 4.04; N 4.15 -2.56 2.61; Si 1.38 -1.21 5.49; Cu -3.52 1.99 -4.42; N 2.76 -0.18 5.47; Si 2.56 1.54 5.48; Si -3.24 -0.86 5.49; Cu 4.07 -2.39 -4.40; Cu -1.00 0.53 -6.46; Cu 5.32 -3.15 -2.31; Cu 0.27 -1.67 -6.46; Cu 1.52 0.53 -6.48; N -3.44 2.25 5.49; Cu 0.26 2.71 -6.46; Si -0.83 0.29 6.96; Cu -2.26 -1.67 -6.45; Cu 2.80 -1.68 -6.48; N -1.03 2.01 6.95; N -2.41 -0.41 6.94; Cu -2.25 2.71 -6.46; N 4.17 -2.58 5.50; N 1.36 -2.16 6.94; Cu -3.52 0.53 -6.48; N 1.76 2.02 6.94; Si 0.36 3.04 6.95; Si -2.61 2.69 6.95; N -0.02 -0.20 8.41; Cu -4.79 2.71 -6.47; Si 1.38 -1.21 8.39; Cu -1.00 -0.92 -8.50; Cu 0.24 1.27 -8.55; Cu 1.52 -0.94 -8.52; N 2.77 -0.18 8.41; Si 2.57 1.53 8.39; Cu -2.25 1.27 -8.56; Si -3.23 -0.87 8.39; Cu 2.79 1.27 -8.52; Cu 0.26 -3.13 -8.51; N -3.43 2.24 8.40; Cu 4.06 -0.93 -8.52; Cu 2.79 -3.14 -8.55; N 4.17 -2.59 8.41; Si -0.81 0.29 9.88; N -2.39 -0.41 9.83; N 1.37 -2.17 9.83; N -1.02 2.00 9.92; N 1.75 2.02 9.83; Si 0.36 3.04 9.88; Cu 5.31 -3.12 -8.50; Si -2.61 2.68 9.88; Cu 0.25 -0.18 -10.58; Cu -2.23 -0.18 -10.56; Cu -1.01 -2.38 -10.52; Cu 1.48 2.02 -10.56; Cu 2.78 -0.20 -10.55; Cu 1.51 -2.43 -10.56; Cu -1.01 1.99 -10.86; N 0.00 -0.20 11.31; Cu -3.53 1.99 -10.58; Si 1.35 -1.23 11.28; Cu 4.04 -2.40 -10.58; N 2.77 -0.19 11.28; Si 2.58 1.57 11.28; Si -3.20 -0.90 11.28; N -3.44 2.22 11.31; N 4.17 -2.58 11.31; Cu 0.25 -1.70 -12.53; Cu 1.50 0.66 -12.55; Cu -2.24 -1.61 -12.53; Cu 2.67 -1.71 -12.55; Cu -0.96 0.47 -12.91; Cu -3.45 0.49 -12.55; Cu 0.27 2.83 -12.91; Cu -2.38 2.71 -12.91; Cu -4.87 2.76 -12.53"}, "notes_on_the_results": {"doubts": ["In PBEsol, at the interface, there's no value. Another form or spin state lies over 0.05 eV below r²SCAN's lowest there, in that method."]}, "run_times": ["relaxations with the learned potential PET-MAD, which propose the guest's sites, 4 runs (108 to 116 atoms): 102 to 296 s each on 16 vCPUs (AMD EPYC).", "r²SCAN relaxation, 26 runs (108 to 117 atoms): 88 to 1,287 s each on 8 vCPUs (AMD EPYC, Intel Xeon, Intel Xeon Platinum 8259CL).", "r²SCAN single point, with a search for lower electronic states, in the DFT code, 5 runs (108 to 117 atoms): 29 to 62 s each on one H200.", "r²SCAN single point, with a search for lower electronic states, in the DFT code, 8 runs (109 to 117 atoms): 346 to 593 s each on 16 vCPUs (AMD EPYC, Intel Xeon).", "PBEsol stresses of the perfect crystal, for its lattice, in the DFT code (1 atoms): 4 s on 16 vCPUs (AMD EPYC).", "PBEsol single point, with a search for lower electronic states, in the DFT code, 5 runs (108 to 117 atoms): 22 to 29 s each on one H200.", "RPBE stresses of the perfect crystal, for its lattice, in the DFT code (1 atoms): 5 s on 16 vCPUs (AMD EPYC).", "RPBE single point, with a search for lower electronic states, in the DFT code, 6 runs (109 to 117 atoms): 19 to 31 s each on one H200.", "RPBE single point, with a search for lower electronic states, in the DFT code, 2 runs (108 to 117 atoms): 30 to 36 s each on one H100.", "r²SCAN single point, with a search for lower electronic states, in the DFT code (117 atoms): 66 s on one H100.", "PBEsol single point, with a search for lower electronic states, in the DFT code, 3 runs (116 to 117 atoms): 29 to 34 s each on one H100."]}